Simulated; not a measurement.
{"formula": "CaPt2GaSn", "space_group": "P4/nmm", "property": "Mössbauer parameters", "of": {"nucleus": "119Sn"}, "method": {"name": "r²SCAN", "program": "dft", "known_error": "In our tests its isomer shifts missed 27 measured ones by 0.12 mm/s on average, and its splittings were typically a quarter off, and too large for tin(II)."}, "notes": ["The parameters are for atoms at rest. Velocities are for the γ ray of 23.87 keV. The splitting has the sign of eQVzz, for the excited level's tabulated quadrupole moment Q of −132 mb (Stone, IAEA, INDC(NDS)-0833, 2021).", "The isomer shift is against CaSnO₃ or SnO₂, from the density at the nucleus by a straight line that is fitted to the measured shifts of 27 sites. How well it ranks similar crystals hasn't been tested.", "Spin–orbit coupling is left out, which can move the gradients at and beside Pt and Sn. In our tests it moved some heavy elements' by next to nothing, and Bi's in Bi₂Se₃ by over half."], "values": {"sites": {"Sn": {"isomer_shift_mm_per_s": 1.63, "quadrupole_splitting_mm_per_s": 0.54, "Vzz_1e21_V_per_m2": -6.52, "asymmetry": 0, "Vzz_axis": "along c (towards a neighbouring Pt)"}}}, "structure": {"origin_choice": 2, "cell": {"a": 4.313, "c": 11.004}, "sites": [["Ca", "2c", 0.25, 0.25, 0.2668], ["Pt", "2a", 0.75, 0.25, 0], ["Pt", "2c", 0.25, 0.25, 0.6213], ["Ga", "2b", 0.75, 0.25, 0.5], ["Sn", "2c", 0.25, 0.25, 0.8593]], "relaxed_in": "r²SCAN", "starting_structure": "a calculated one from the Open Quantum Materials Database"}, "ground_state": {"method": "r²SCAN", "program": "dft", "energy_above_hull_meV_per_atom": 56, "magnetic_order": "none"}, "notes_on_the_results": {"notes": ["By Löwdin's projections, Sn's valence shell holds 1.43 s and 2.91 p electrons, of which the p orbital along the axis of Vzz holds 0.97 electrons, and the two across it 0.97 each on average. These counts move charge from anions to cations, so they compare only between sites with like neighbours, and to about 0.03 electron. In our tests an imbalance of under 0.2 electron followed the gradient poorly. In a few test crystals an s electron was worth about +3.6 mm/s of shift, and a p electron −0.4."]}, "run_times": {"this_property": ["r²SCAN single point with electric field gradients, 2 runs (10 atoms): 11 s (968 k-points) and 15 s (1,960 k-points) on 16 vCPUs (AMD EPYC).", "r²SCAN single point (10 atoms, 432 k-points): 30 s on 4 vCPUs (AMD EPYC).", "Together these used 8.9 vCPU-minutes."]}}